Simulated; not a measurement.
{"formula": "La16Al13", "space_group": "P-62m", "property": "electric field gradients and quadrupole couplings", "method": {"name": "r²SCAN", "program": "dft", "known_error": "These runs use the DFT code's usual PAW data, as the ground state did."}, "notes": ["The gradients are for atoms at rest. Vzz is the tensor's principal value of largest size. A coupling is the size of eQVzz/h, for the isotope's tabulated quadrupole moment Q (Stone, IAEA, INDC(NDS)-0833, 2021). A site's number counts its element's sites in the structure's order.", "The gradients are those of the magnetic state, whose order, uneven filling of the orbitals or slight distortion can give a site a gradient or an asymmetry that the structure's symmetry forbids. Where it makes a site's atoms differ, the largest is given. An NQR line leaves out the hyperfine field of that order, which would split it."], "caution": "Some of these results are doubtful; see the notes after them.", "structure": {"cell": {"a": 9.184, "c": 11.231}, "sites": [["La", "3f", 0.263, 0, 0], ["La", "3g", 0.7712, 0, 0.5], ["La", "4h", "1/3", "2/3", 0.3364], ["La", "6i", 0.6116, 0, 0.1643], ["Al", "2c", "1/3", "2/3", 0], ["Al", "2e", 0, 0, 0.2371], ["Al", "3g", 0.4206, 0, 0.5], ["Al", "6i", 0.2849, 0, 0.2907]], "relaxed_in": "r²SCAN", "starting_structure": "a measured one from the Crystallography Open Database"}, "values": {"sites": {"La1": {"Vzz_1e21_V_per_m2": -7.41, "asymmetry": 0.98, "isotope": "139La", "quadrupole_coupling_size_MHz": 36.9, "highest_NQR_line_MHz": 7.09}, "La2": {"Vzz_1e21_V_per_m2": -12.8, "asymmetry": 0.94, "isotope": "139La", "quadrupole_coupling_size_MHz": 63.8, "highest_NQR_line_MHz": 12.4}, "La3": {"Vzz_1e21_V_per_m2": 2.12, "asymmetry": 0.0, "isotope": "139La", "quadrupole_coupling_size_MHz": 10.6, "highest_NQR_line_MHz": 2.27}, "La4": {"Vzz_1e21_V_per_m2": 10.9, "asymmetry": 0.8, "isotope": "139La", "quadrupole_coupling_size_MHz": 54.4, "highest_NQR_line_MHz": 10.9}, "Al1": {"Vzz_1e21_V_per_m2": 0.99, "asymmetry": 0.0, "Vzz_axis": "along c (towards a neighbouring La)", "isotope": "27Al", "quadrupole_coupling_size_MHz": 3.52, "highest_NQR_line_MHz": 1.06}, "Al2": {"Vzz_1e21_V_per_m2": -0.23, "asymmetry": 0.0, "Vzz_axis": "along c", "isotope": "27Al", "quadrupole_coupling_size_MHz": 0.801, "highest_NQR_line_MHz": 0.24}, "Al3": {"Vzz_1e21_V_per_m2": 1.21, "asymmetry": 0.28, "Vzz_axis": "along c", "isotope": "27Al", "quadrupole_coupling_size_MHz": 4.27, "highest_NQR_line_MHz": 1.26}, "Al4": {"Vzz_1e21_V_per_m2": 0.76, "asymmetry": 0.48, "Vzz_axis": "at 36° to its shortest bond (to Al)", "isotope": "27Al", "quadrupole_coupling_size_MHz": 2.69, "highest_NQR_line_MHz": 0.775}}}, "ground_state": {"method": "r²SCAN", "program": "dft", "energy_above_hull_meV_per_atom": 5, "magnetic_order": "ferrimagnetic", "kind_of_order_is_decided_in_this_method": false}, "notes_on_the_results": {"notes": ["By Löwdin's projections in the DFT code, Al1's p orbital along the axis of Vzz holds 0.74 electrons, and the two across it 0.76 each on average; Al3's p orbital along the axis of Vzz holds 0.71 electrons, and the two across it 0.81 each on average; Al4's p orbital along the axis of Vzz holds 0.72 electrons, and the two across it 0.81 each on average. These counts move charge from anions to cations, so they compare only between sites with like neighbours, and to about 0.03 electron. In our tests an imbalance of under 0.2 electron followed the gradient poorly.", "At La1, La2, La3 and La4, a coarser mesh of k-points may change the gradient by up to a quarter, or by 0.04 × 10²¹ V/m² where it is small.", "Where the asymmetry is near 1, Vzz's sign and axis say little.", "The remaining notes are on the crystal's structure and ground state.", "The magnetic order is undecided, since the lowest states are too close to rank with confidence. DFT often gives a metal weak moments that the real one lacks, so this one's may not be real."]}, "run_times": {"this_property": ["r²SCAN single point with electric field gradients (29 atoms, 180 k-points, spin-polarised): 11 min on 16 vCPUs (Intel Xeon).", "r²SCAN single point with electric field gradients on a coarser k-mesh as a check (29 atoms, 100 k-points, spin-polarised): 10 min on 4 vCPUs (Intel Xeon).", "r²SCAN single point, 2 runs (29 atoms, 180 k-points, spin-polarised): 2.5 to 4.7 min each on 16 vCPUs (AMD EPYC).", "Together these used 5.5 vCPU-hours."]}}